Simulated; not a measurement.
{"formula": "C28H26N4O6", "space_group": "P-1", "property": "electric field gradients and quadrupole couplings", "method": {"name": "r²SCAN+rVV10", "program": "dft", "known_error": "In our tests on 74 crystals, 83 quadrupole couplings of various elements lay typically 10% from the measured ones, and within 25% four times in five, though small ones can be far off."}, "notes": ["The gradients are for atoms at rest. Vzz is the tensor's principal value of largest size. A coupling is the size of eQVzz/h, for the isotope's tabulated quadrupole moment Q (Stone, IAEA, INDC(NDS)-0833, 2021). A site's number counts its element's sites in the structure's order.", "Our tests had no ²H, and no ¹⁴N in a molecule. Where water or a CH₃, NH₃ or NH₄ group turns, a measured coupling is an average, and can be far smaller.", "The remaining notes are on the crystal's structure and ground state.", "In a crystal of molecules, the gap in r²SCAN+rVV10 was typically 35 to 45% narrower than by G₀W₀ in our tests."], "caution": "Some of these results are doubtful; see the notes after them.", "values": {"sites": {"C1": {"Vzz_1e21_V_per_m2": 3.17, "asymmetry": 0.26}, "C2": {"Vzz_1e21_V_per_m2": 1.91, "asymmetry": 0.98}, "C3": {"Vzz_1e21_V_per_m2": 3.89, "asymmetry": 0.21}, "C4": {"Vzz_1e21_V_per_m2": 2.98, "asymmetry": 0.27}, "C5": {"Vzz_1e21_V_per_m2": -2.36, "asymmetry": 0.03}, "C6": {"Vzz_1e21_V_per_m2": 2.92, "asymmetry": 0.19}, "C7": {"Vzz_1e21_V_per_m2": 3.09, "asymmetry": 0.18}, "C8": {"Vzz_1e21_V_per_m2": -1.45, "asymmetry": 0.16}, "C9": {"Vzz_1e21_V_per_m2": 2.65, "asymmetry": 0.17}, "C10": {"Vzz_1e21_V_per_m2": 2.75, "asymmetry": 0.12}, "C11": {"Vzz_1e21_V_per_m2": 3.45, "asymmetry": 0.29}, "C12": {"Vzz_1e21_V_per_m2": -2.89, "asymmetry": 0.04}, "C13": {"Vzz_1e21_V_per_m2": 2.63, "asymmetry": 0.52}, "C14": {"Vzz_1e21_V_per_m2": -1.79, "asymmetry": 0.1}, "H1": {"Vzz_1e21_V_per_m2": 2.7, "asymmetry": 0.07, "isotope": "2H", "quadrupole_coupling_size_MHz": 0.187, "highest_NQR_line_MHz": 0.144}, "H2": {"Vzz_1e21_V_per_m2": 2.84, "asymmetry": 0.07, "isotope": "2H", "quadrupole_coupling_size_MHz": 0.196, "highest_NQR_line_MHz": 0.15}, "H3": {"Vzz_1e21_V_per_m2": 2.87, "asymmetry": 0.07, "isotope": "2H", "quadrupole_coupling_size_MHz": 0.198, "highest_NQR_line_MHz": 0.152}, "H4": {"Vzz_1e21_V_per_m2": 2.66, "asymmetry": 0.07, "isotope": "2H", "quadrupole_coupling_size_MHz": 0.184, "highest_NQR_line_MHz": 0.141}, "H5": {"Vzz_1e21_V_per_m2": 2.41, "asymmetry": 0.04, "isotope": "2H", "quadrupole_coupling_size_MHz": 0.167, "highest_NQR_line_MHz": 0.127}, "H6": {"Vzz_1e21_V_per_m2": 2.66, "asymmetry": 0.07, "isotope": "2H", "quadrupole_coupling_size_MHz": 0.184, "highest_NQR_line_MHz": 0.141}, "H7": {"Vzz_1e21_V_per_m2": 2.85, "asymmetry": 0.01, "isotope": "2H", "quadrupole_coupling_size_MHz": 0.197, "highest_NQR_line_MHz": 0.148}, "H8": {"Vzz_1e21_V_per_m2": 3.05, "asymmetry": 0.16, "isotope": "2H", "quadrupole_coupling_size_MHz": 0.211, "highest_NQR_line_MHz": 0.167}, "H9": {"Vzz_1e21_V_per_m2": 2.05, "asymmetry": 0.04, "isotope": "2H", "quadrupole_coupling_size_MHz": 0.141, "highest_NQR_line_MHz": 0.107}, "H10": {"Vzz_1e21_V_per_m2": 2.85, "asymmetry": 0.07, "isotope": "2H", "quadrupole_coupling_size_MHz": 0.197, "highest_NQR_line_MHz": 0.151}, "H11": {"Vzz_1e21_V_per_m2": 2.85, "asymmetry": 0.09, "isotope": "2H", "quadrupole_coupling_size_MHz": 0.197, "highest_NQR_line_MHz": 0.152}, "H12": {"Vzz_1e21_V_per_m2": 2.67, "asymmetry": 0.09, "isotope": "2H", "quadrupole_coupling_size_MHz": 0.185, "highest_NQR_line_MHz": 0.142}, "H13": {"Vzz_1e21_V_per_m2": 2.45, "asymmetry": 0.04, "isotope": "2H", "quadrupole_coupling_size_MHz": 0.169, "highest_NQR_line_MHz": 0.129}, "O1": {"Vzz_1e21_V_per_m2": -12.1, "asymmetry": 0.6, "isotope": "17O", "quadrupole_coupling_size_MHz": 7.49, "highest_NQR_line_MHz": 2.12}, "O2": {"Vzz_1e21_V_per_m2": -12.3, "asymmetry": 0.51, "isotope": "17O", "quadrupole_coupling_size_MHz": 7.6, "highest_NQR_line_MHz": 2.18}, "O3": {"Vzz_1e21_V_per_m2": -14.2, "asymmetry": 0.4, "isotope": "17O", "quadrupole_coupling_size_MHz": 8.77, "highest_NQR_line_MHz": 2.55}, "N1": {"Vzz_1e21_V_per_m2": -5.97, "asymmetry": 0.52, "Vzz_axis": "at 90° to the line to its nearest atom, an H", "isotope": "14N", "quadrupole_coupling_size_MHz": 2.95, "highest_NQR_line_MHz": 2.6}, "N2": {"Vzz_1e21_V_per_m2": 2.87, "asymmetry": 0.34, "Vzz_axis": "towards a neighbouring C", "isotope": "14N", "quadrupole_coupling_size_MHz": 1.42, "highest_NQR_line_MHz": 1.19}}}, "structure": {"cell": {"a": 4.912, "b": 9.764, "c": 13.383, "alpha": 85.85, "beta": 82.58, "gamma": 85.65}, "sites": [["C", "2i", 0.0313, 0.4439, 0.0401], ["C", "2i", 0.0638, 0.2668, 0.6227], ["C", "2i", 0.0734, 0.1548, 0.112], ["C", "2i", 0.1458, 0.7368, 0.846], ["C", "2i", 0.1157, 0.7415, 0.4505], ["C", "2i", 0.1591, 0.392, 0.645], ["C", "2i", 0.1487, 0.1452, 0.6758], ["C", "2i", 0.2711, 0.7619, 0.5109], ["C", "2i", 0.3328, 0.3938, 0.7185], ["C", "2i", 0.3211, 0.1486, 0.7496], ["C", "2i", 0.388, 0.7188, 0.1516], ["C", "2i", 0.4056, 0.1826, 0.364], ["C", "2i", 0.416, 0.2726, 0.772], ["C", "2i", 0.4412, 0.7888, 0.5775], ["H", "2i", 0.0848, 0.702, 0.7769], ["H", "2i", 0.0974, 0.4867, 0.604], ["H", "2i", 0.0778, 0.0482, 0.6589], ["H", "2i", 0.1826, 0.6995, 0.1897], ["H", "2i", 0.2035, 0.8402, 0.0405], ["H", "2i", 0.3415, 0.7843, 0.8262], ["H", "2i", 0.2815, 0.1538, 0.3096], ["H", "2i", 0.3745, 0.5947, 0.9392], ["H", "2i", 0.308, 0.9345, 0.1248], ["H", "2i", 0.4089, 0.4908, 0.7338], ["H", "2i", 0.3832, 0.0523, 0.7884], ["H", "2i", 0.4537, 0.6333, 0.1041], ["H", "2i", 0.452, 0.1402, 0.9605], ["O", "2i", 0.1049, 0.1403, 0.0183], ["O", "2i", 0.2031, 0.0853, 0.1753], ["O", "2i", 0.2657, 0.4184, 0.0637], ["N", "2i", 0.1845, 0.623, 0.9187], ["N", "2i", 0.362, 0.8455, 0.0846]], "relaxed_in": "r²SCAN+rVV10", "starting_structure": "a measured one from the Crystallography Open Database"}, "ground_state": {"method": "r²SCAN+rVV10", "program": "dft", "energy_above_hull_meV_per_atom": 273, "magnetic_order": "none"}, "notes_on_the_results": {"notes": ["By Löwdin's projections, N1's p orbital along the axis of Vzz holds 1.55 electrons, and the two across it 1.25 each on average; N2's p orbital along the axis of Vzz holds 1.26 electrons, and the two across it 1.43 each on average. These counts move charge from anions to cations, so they compare only between sites with like neighbours, and to about 0.03 electron. In our tests such counts followed large changes of a gradient, but not always those of about 10%.", "Where the asymmetry is near 1, Vzz's sign and axis say little.", "The remaining notes are on the crystal's structure and ground state.", "Its volume ends 6% smaller than in the measured structure from which it began. The calculation leaves out thermal and zero-point expansion."]}, "run_times": {"this_property": ["r²SCAN+rVV10 single point with electric field gradients (64 atoms, 64 k-points): 24 s on 16 vCPUs (AMD EPYC).", "r²SCAN+rVV10 single point (64 atoms, 64 k-points): 46 s on 16 vCPUs (AMD EPYC).", "Together these used 19 vCPU-minutes."]}}